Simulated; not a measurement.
{"formula": "Cs2PuI4Br2", "space_group": "C2/m", "property": "refractive index and optical absorption", "method": {"name": "r²SCAN+rVV10 by independent particles, moved to HSE06's gap, without excitons, local fields, phonons or spin–orbit coupling", "program": "dft", "known_error": "We have no test on magnets, and in our tests on 54 other crystals with direct gaps over 1.2 eV, it missed the refractive index measured below the gap by 3% on average."}, "notes": ["Spin–orbit coupling, which is left out, splits a partly filled f shell, and may change the gap and this spectrum markedly.", "The onsets share the error of HSE06's gap. We have no test on such magnets, and in our tests on four magnetic dioxides of actinides HSE06 missed the measured gap by 0.3 eV on average.", "The remaining notes are on the crystal's structure and ground state.", "A partly filled 5f shell has several states in r²SCAN, and a calculation can end in one that is up to 0.1 eV per atom above the lowest, with another gap and another ranking of the magnetic orders.", "r²SCAN puts the filled 5f levels of plutonium too high and the empty ones too low, so the real gap may be much wider than r²SCAN's, as it was by 1.5 to 2 eV in our tests of three dioxides.", "r²SCAN+rVV10 can choose the wrong magnetic order, or give one to a crystal that really has none."], "caution": "Some of these results are doubtful; see the notes after them.", "structure": {"cell": {"a": 13.679, "b": 8.199, "c": 6.826, "beta": 96.02}, "sites": [["Cs", "4i", 0.3411, 0, 0.7214], ["Pu", "2a", 0, 0, 0], ["I", "8j", 0.0988, 0.2553, 0.7764], ["Br", "4i", 0.1551, 0, 0.2868]], "relaxed_in": "r²SCAN+rVV10", "starting_structure": "a calculated one from the Alexandria database"}, "values": {"refractive_index_at_long_wavelengths": 2.06, "electronic_permittivity": 4.26, "refractive_index_at_589_nm": 2.23, "refractive_index_at_589_nm_by_polarisation": {"at 27° from c": 1.91, "at 33° from a": 2.18, "along b": 2.56}, "birefringence_at_long_wavelengths": 0.106, "birefringence_at_589_nm": 0.658, "abbe_number": null, "onset_of_direct_absorption_at_1_per_μm_eV": 1.71, "onset_above_band_gap_eV": 0.2, "onset_of_direct_absorption_at_10_per_μm_eV": 2.22, "direct_absorption_at_589_nm_per_μm": 4.9, "efficiency_of_an_ideal_solar_cell_0.5_μm_thick_by_direct_absorption_percent": 25.4}, "ground_state": {"method": "r²SCAN+rVV10", "program": "dft", "energy_above_hull_meV_per_atom": 6, "magnetic_order": "antiferromagnetic"}, "notes_on_the_results": {"notes": ["Every transition is moved up by 0.79 eV, which makes the least direct gap 1.54 eV, as in HSE06. The band gap in HSE06 is 1.51 eV, and without phonons nothing is absorbed between the two.", "The transition across r²SCAN+rVV10's least direct gap is forbidden or nearly so: its Kane energy 2|p|²/m is under 0.01 eV. No transition at that point up to 3.0 eV higher has a mean Kane energy of 1 eV.", "Some polarisation reaches 1 per μm at 1.70 eV, and at 1.81 eV all of them do, a spread of 0.11 eV. The first polarisation lies at 22° from c and the last at 31° from a, 56° apart.", "Up to 9 eV, the mean ε₂, smoothed by 0.1 eV, has 5 peaks, of which the lowest in energy and the most prominent are 1.9 at 2.3 eV, 1.5 at 3.6 eV, 2.4 at 5.1 eV and 5.4 at 8.3 eV.", "Light of 589 nm lies above the direct gap, so the index there is the real part of a complex one, which we haven't tested and which can change fast with the wavelength. The mean index doesn't rise from 656 nm to 486, where it is 2.27 and 1.91, so it has no Abbe number.", "Sunlight (AM1.5G) offers 28.6 mA/cm² above the band gap of 1.51 eV, of which a film 500 nm thick on a mirror, with no reflection at its front, absorbs 22.8. With only the radiative loss of a perfect absorber with that gap, a film's efficiency would be 25.4%. That is as uncertain as the absorption near the edge.", "The shift exceeds the gap that it corrects, so the strength of the absorption near the edge is uncertain. Where that absorption is strong, the index is uncertain too, even at long wavelengths. In a magnet one shift for all transitions is crude, and those within an ion's own shell, which colour many such crystals, are missing. With Pu, spin–orbit coupling could lower the edge by anything from almost nothing to about 1.2 eV, and no value from this spectrum is corrected for that. If p, d or f levels of Pu and I form a band edge, spin–orbit coupling mixes them, which can brighten a weak or forbidden transition, though not one that parity forbids, and can shrink the spread between polarisations. r²SCAN+rVV10 misplaces the f levels of Pu, so the transitions from or to them are unreliable.", "The remaining notes are on the crystal's structure and ground state.", "The ground state's moments on plutonium are the spins alone, without the orbital moments that spin–orbit coupling brings. The real moments on plutonium, and their order, may be quite different, or they may vanish."]}, "run_times": {"this_property": ["HSE06 single point with band energies, 2 runs (18 atoms, 12 k-points, bands at 10 k-points, spin-polarised): 31 to 53 min each on 32 vCPUs (Intel Xeon).", "PBEsol+U single point, with its SCF unconverged (18 atoms, 4 k-points, spin-polarised): 1.8 min on 4 vCPUs (Intel Xeon).", "PBEsol+U single point, 2 runs (18 atoms, 4 k-points, spin-polarised): 45 s to 6.0 min each on 4 vCPUs (Intel Xeon).", "PBEsol+U search for the lowest filling of the orbitals (18 atoms, 4 k-points, spin-polarised, light settings): 12 min on 4 vCPUs (Intel Xeon).", "r²SCAN+rVV10 single point with independent-particle optics, with its SCF unconverged (18 atoms, 72 k-points, 150 empty bands, spin-polarised): 8.1 min on 16 vCPUs (Intel Xeon).", "r²SCAN+rVV10 single point with independent-particle optics (18 atoms, 72 k-points, 150 empty bands, k·p interpolation between the k-points, spin-polarised): 37 min on 32 vCPUs (Intel Xeon).", "r²SCAN+rVV10 single point with independent-particle optics (18 atoms, 72 k-points, 1 k-point for the optics, 57 empty bands, spin-polarised): 29 min on 16 vCPUs (Intel Xeon).", "Together these used 76 vCPU-hours."]}}